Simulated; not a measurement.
{"formula": "MnRh2Pt", "space_group": "I-4m2", "property": "Bader charges", "method": {"name": "r²SCAN, with Bader's analysis of the density", "program": "our DFT code", "known_error": "In our tests on over 100 crystals, our DFT code's and VASP's mean charges of an element differed by 0.01 e in the median, and by about 0.3 e at most, in perchlorates, where our DFT code's match a calculation with all the electrons."}, "notes": ["Sites are numbered by element in the order of the structure's list, and are given only where an element's atoms differ by 0.05 e or more.", "A Bader charge is not an oxidation state: in a salt it's usually smaller, and in an alloy it also counts how the atoms share the space.", "Our own script averages the atoms' charges, and gives any maximum of the density on a bond between two like atoms of a non-metal or metalloid to those atoms.", "Electrons between the atoms, as in an electride, count as an atom's unless the density has a maximum there.", "The values leave out spin–orbit coupling.", "The remaining notes are on the crystal's structure and ground state.", "r²SCAN can give a metal moments that are too large, or that the real one lacks, and can choose the wrong order."], "values": {"mean_charges_e": {"Mn": 0.97, "Rh": -0.17, "Pt": -0.64}, "charges_of_unlike_sites_e": {"Rh1": -0.14, "Rh2": -0.19}, "mean_basin_volumes_Å3": {"Mn": 9.8, "Rh": 14.8, "Pt": 17.3}}, "structure": {"cell": {"a": 3.838, "c": 7.706}, "sites": [["Mn", "2a", 0, 0, 0], ["Rh", "2b", 0, 0, 0.5], ["Rh", "2c", 0, 0.5, 0.25], ["Pt", "2d", 0, 0.5, 0.75]], "relaxed_in": "r²SCAN", "starting_structure": "a calculated one from the Alexandria database"}, "ground_state": {"method": "r²SCAN", "program": "our DFT code", "energy_above_hull_meV_per_atom": 50, "magnetic_order": "antiferromagnetic"}, "run_times": {"this_property": ["Our DFT code, r²SCAN single point with Bader charges (8 atoms, 810 k-points, spin-polarised): 1.8 min on 4 vCPUs (Intel Xeon)."]}}